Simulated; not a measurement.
{"film": "amorphous GeS₂", "gas": "H₂O", "method": "Plane-wave PAW DFT in VASP 6.6.1, at Γ, in fixed periodic cells with one neutral molecule or atom of the gas. The learned potential PET-MAD-S 1.6, with D3, proposed the sites and paths, and chose the optimiser's steps. Any structure here was then relaxed on r²SCAN+rVV10's own forces, with a cutoff of 400 eV and VASP's standard PAW datasets for most non-metals. Those settings also gave the vibrations, and leave multiple bonds such as N₂'s about 1% too long. Energies are single points at those structures, with more accurate datasets and a cutoff of 600 eV, in r²SCAN+rVV10, rev-vdW-DF2, PBE0-D3(BJ) and r²SCAN. The last lacks long-range dispersion, and any of them may prefer another site or path than the first's. Spin is assumed to be absent. Energies have no zero-point or thermal term, unless they say so.", "cells": "The film is modelled by 6 periodic cells, with no surface, which were chosen from 10 for a low energy and a wide gap. First a learned NEP potential quenched them from the melt at a median of about 0.5 K/ps under 0.3 GPa, and the learned PET-MAD-S 1.6 annealed those. r²SCAN, in an earlier build of our DFT code, then aged each by keeping whichever of over 100 local disturbances lowered it, and r²SCAN+rVV10 relaxed it to zero stress. This case tried 5 of them, with their atoms relaxed again in VASP.", "check_against_measurements": "This case has no verdict of its own. r²SCAN+rVV10's medians, with zero-point energy, were compared with measurements by marks that were set beforehand. Plain, melt-quenched amorphous SiO₂ passes, against silica glass. For He, Ne, H₂, O₂, Ar and N₂ the barriers to diffusion are off by 0.11 eV (14%) on average, and the permeabilities, at 200 to 1,000 °C, by a factor of 5. With Kr too, the permeabilities' activation energies are off by 0.16 eV (19%). Ar's barriers are too high, and O₂'s and N₂'s too low. SiO₂ of ordinary density that was built by bond switching is too open: its permeabilities are about 30 times too high, and their activation energies just miss their mark of 25%. A looser set of four barriers to diffusion, whose real films may differ from these cells, is off by 44%, and misses its mark of 35%. He's in amorphous ZrSiO₄ is within 1%, and water's is too low by under 10% in SiO₂ and by about a quarter in porous SiCOH, but H₂'s in hydrogenated carbon is six times too high. Against membranes that probably have pores or defects, with no mark, the activation energies of He and H₂ in SiC:H are six to eight times too high, and in the most methylated SiCOH, He's is about 20% too high and CO₂'s a third of the measured one. So a deposited film may pass a gas far more easily than these cells do.", "known_errors": "These are of the barrier to permeation in r²SCAN+rVV10, with percentages of the values' mean size. A case's cells scatter by 0.42 eV (37%) on average, as a standard deviation, so a median of five is itself rough. In cells of 22 films, nearly all of light elements, eight k-points or single points in a second code (our DFT code) each moved it by under 0.01 eV (under 1%) on average. Relaxing at the final settings moved it by 0.02 eV (1%), mostly through one cell that fell by a fifth. In the learned potential, eight copies of the cell with one molecule lowered it by 0.04 eV (3%) on average, and by up to 0.12 eV, in the 20 that converged. A harder search from another seed gave the same value, to 0.03 eV, in 24 of 28 cells, a lower one in two, a higher one in one, and no path in one. ", "film_alone": {"atoms_in_a_cell": {"Ge": 34, "S": 68}, "density_g_per_cm3": 2.72, "median_gap_at_Γ_eV": {"r²SCAN+rVV10": 1.5, "rev-vdW-DF2": 1.31, "PBE0-D3(BJ)": 2.79, "r²SCAN": 1.51}}, "definitions": "A cell's path is the lowest that was found on which the gas can go on without end, in any one direction, through the periodic film. A window is a narrow place between two voids, and a top is a maximum of the energy along a path. The barrier to permeation is the highest top's energy minus the free gas's, and is negative where the whole path lies below that. The barrier to diffusion is that top's energy minus the cell's lowest site's, for a gas that has come to equilibrium among the sites. The gas has to stay whole, with no new covalent bond, though it may bind to a metal's ion, and H₂O, NH₃, HF and H₂ to any cation. Nothing here includes pinholes, cracks, grain boundaries, pores wider than a cell or transport after a reaction, any of which can carry far more in a real film. The potential searched the windows, dropping any hop in which the gas reacts, and it alone shows that a path joins up. DFT converged those of its tops that could be the highest, and their rivals, and then relaxed to both sides of the highest. A ring is a loop of the film's bonds at that top. The gas is followed in straight lines from the top to the minima on both sides, and may cross the smallest ring well before or after the top, which counts only if that ring is still whole. A larger ring is also named if one was found around the gas at the top. A top's lowest vibration is taken for the one along the path, and is left out. The gas's vibrations are harmonic, with the film held. One whose force constant is negative or under 0.05 eV/Å² is listed as soft, and is raised to that wherever it's used. The film's strain energy is that of its atoms as they stand, with the gas taken away, minus the relaxed film's. Two of the film's atoms count as bonded up to 0.33 Å beyond their covalent radii's sum, but not a metal to a metal, Si or Ge, nor two cations that only share an edge. A bond is listed as broken or made only if their distance also changes by more than 0.5 Å.", "cells_with_a_value": 5, "doubts": ["Some of these results are doubtful; see the notes after them."], "median_barrier_to_permeation_eV": {"r²SCAN+rVV10": -0.09, "rev-vdW-DF2": -0.01, "PBE0-D3(BJ)": -0.13, "r²SCAN": 0.09}, "methods_with_dispersion_agree_on_that": {"on_the_sign": true, "spread_eV": 0.12, "as_a_percent_of_r²SCAN+rVV10's": 133}, "median_barrier_to_diffusion_eV": {"r²SCAN+rVV10": 0.54, "rev-vdW-DF2": 0.5, "PBE0-D3(BJ)": 0.49, "r²SCAN": 0.52}, "r²SCAN+rVV10's_medians_with_the_gas's_zero-point_energy_eV": {"permeation": -0.02, "diffusion": 0.52}, "rough_permeability": {"about": "By transition-state theory at each cell's highest top alone: (kT/h) × (q_top/q_gas) × exp(−E/kT) × L²/(3V) ÷ RT. E is the barrier to permeation with no zero-point energy, L the path's repeat and V the cell's volume. q_top is the partition function of the gas's vibrations there, less the lowest, and q_gas the free ideal gas's in a unit volume, both from the bottoms of their wells. Every method takes r²SCAN+rVV10's vibrations. For a dilute gas, the flux through a film is this times the difference in pressure, divided by the thickness. It leaves out other paths and tops, tunnelling, the film's own motion and any change in the film on heating. It's therefore uncertain by a power of ten at best, and by many where the barrier is high, the film is cold or the cells differ. At 25 °C the median cell's lowest site would be half full at about 1e3 Pa, above which the gas isn't dilute and this may not hold.", "median_log10_of_mol_per_m_s_Pa": {"25 °C": {"r²SCAN+rVV10": -14.8, "rev-vdW-DF2": -16.3, "PBE0-D3(BJ)": -14.1, "r²SCAN": -17.9}, "200 °C": {"r²SCAN+rVV10": -15.0, "rev-vdW-DF2": -15.9, "PBE0-D3(BJ)": -14.6, "r²SCAN": -17.0}, "400 °C": {"r²SCAN+rVV10": -15.0, "rev-vdW-DF2": -15.7, "PBE0-D3(BJ)": -14.7, "r²SCAN": -16.4}}, "r²SCAN+rVV10's_in_each_cell": {"25 °C": [-16.3, -17.4, -14.8, -12.7, -11.6], "200 °C": [-15.8, -16.4, -15.0, -13.2, -12.2], "400 °C": [-15.4, -15.8, -15.0, -13.4, -12.4]}}, "by_cell": {"cell 1": {"search": "The potential tried 73 windows and relaxed 115 hops among 115 sites, in 71,929 force calls. The path repeats after 13.9 Å. DFT was run at 4 of its 14 tops, and at 9 of rival paths.", "highest_top": {"energy_above_the_free_gas_eV": {"r²SCAN+rVV10": 0.02, "rev-vdW-DF2": 0.08, "PBE0-D3(BJ)": 0.08, "r²SCAN": 0.2}, "r²SCAN+rVV10": {"it_is": "a converged saddle", "zero-point_energy_above_the_free_gas's_eV": 0.06, "gas's_wavenumbers_per_cm": [130, 210, 240, 360, 390, 1600, 3650, 3760], "gas's_bonds_Å": [0.97, 0.972], "nearest_contacts_Å": "H···S 2.27, H···S 2.70, H···S 2.75, O···S 2.86, H···S 3.15, H···S 3.29", "gas's_Bader_charge": -0.01, "from_its_centre_to_the_untouched_film's_nearest_atom_Å": 1.6, "film's_largest_move_Å": "Ge 3.19", "film's_strain_energy_eV": 0.19, "part_of_that_which_stays_once_the_film_is_relaxed_without_the_gas_eV": 0.06, "film's_bonds_changed": "none", "gas's_atoms_from_its_centre_Å": "O 0.03 -0.05 0.03; H 0.49 0.76 -0.22; H -0.90 0.10 -0.24", "film's_atoms_within_4_Å_of_that_centre": "S 0.39 -1.52 -2.40; S 0.64 1.38 2.45; S -2.44 0.45 -1.86; S 3.18 -0.87 -0.12; S 2.36 2.71 -0.17; Ge 2.58 -1.20 -2.24; S -3.05 1.39 1.88; S 0.26 -3.25 2.07"}}, "barrier_to_diffusion_eV": {"r²SCAN+rVV10": 0.88, "rev-vdW-DF2": 0.77, "PBE0-D3(BJ)": 0.89, "r²SCAN": 0.85}, "the_step_across_that_top_in_r²SCAN+rVV10": {"gas's_move_Å": 5.9, "film's_largest_move_Å": 0.2, "smallest_ring_found_that_the_gas_passes_through": "our search found none, but can miss a large one", "top_above_the_minima_on_its_two_sides,_at_the_relaxations'_settings_eV": [0.39, 0.47]}}, "cell 2": {"search": "The potential tried 73 windows and relaxed 107 hops among 90 sites, in 71,817 force calls. The path repeats after 13.5 Å. DFT was run at 7 of its 8 tops, and at 9 of rival paths.", "highest_top": {"energy_above_the_free_gas_eV": {"r²SCAN+rVV10": 0.09, "rev-vdW-DF2": 0.09, "PBE0-D3(BJ)": 0.21, "r²SCAN": 0.28}, "r²SCAN+rVV10": {"it_is": "a structure that was relaxed across the path, where the energy was still rising", "zero-point_energy_above_the_free_gas's_eV": 0.06, "gas's_wavenumbers_per_cm": [120, 160, 220, 350, 410, 1580, 3650, 3760], "gas's_bonds_Å": [0.971, 0.972], "nearest_contacts_Å": "H···S 2.44, H···S 2.50, H···Ge 2.88, H···S 2.93, O···S 2.95, H···S 3.19", "gas's_Bader_charge": -0.04, "from_its_centre_to_the_untouched_film's_nearest_atom_Å": 2.58, "film's_largest_move_Å": "S 0.70", "film's_strain_energy_eV": 0.43, "film's_bonds_changed": "none", "gas's_atoms_from_its_centre_Å": "O 0.02 -0.06 -0.02; H -0.42 0.08 0.83; H 0.03 0.82 -0.43", "film's_atoms_within_4_Å_of_that_centre": "S 2.45 -1.17 -1.29; S -0.10 3.03 0.74; S -2.87 1.34 -0.18; S -0.22 0.33 3.25; Ge 1.07 1.96 2.40; Ge 3.06 -0.88 0.84; S 0.00 -0.57 -3.30; S 2.99 1.28 1.40; S 2.05 -2.32 2.20; S -3.07 -1.62 -1.64; Ge -1.38 -2.28 -2.92; Ge -2.29 3.03 1.15"}}, "barrier_to_diffusion_eV": {"r²SCAN+rVV10": 1.53, "rev-vdW-DF2": 1.31, "PBE0-D3(BJ)": 1.62, "r²SCAN": 1.54}}, "cell 3": {"search": "The potential tried 74 windows and relaxed 75 hops among 100 sites, in 51,649 force calls. The path repeats after 13.8 Å. DFT was run at 6 of its 6 tops, and at 9 of rival paths.", "highest_top": {"energy_above_the_free_gas_eV": {"r²SCAN+rVV10": -0.09, "rev-vdW-DF2": -0.01, "PBE0-D3(BJ)": -0.13, "r²SCAN": 0.09}, "r²SCAN+rVV10": {"zero-point_energy_above_the_free_gas's_eV": 0.07, "gas's_wavenumbers_per_cm": [160, 240, 340, 390, 490, 1590, 3570, 3730], "gas's_bonds_Å": [0.971, 0.976], "nearest_contacts_Å": "H···S 2.22, H···S 2.49, O···Ge 2.77, H···S 2.83, O···S 3.04, O···S 3.28", "gas's_Bader_charge": -0.05, "from_its_centre_to_the_untouched_film's_nearest_atom_Å": 2.45, "film's_largest_move_Å": "S 0.76", "film's_strain_energy_eV": 0.33, "film's_bonds_changed": "none", "gas's_atoms_from_its_centre_Å": "O -0.03 -0.02 0.06; H -0.48 0.39 -0.70; H 0.90 -0.08 -0.21", "film's_atoms_within_4_Å_of_that_centre": "Ge -0.59 0.44 2.73; S 1.43 -0.54 2.53; S -0.93 0.80 -2.84; S -2.25 -0.83 1.97; S -0.74 2.52 1.99; S 2.62 -0.11 -2.01; Ge -1.08 -2.70 2.10; Ge 1.18 0.67 -3.51; S -0.81 -3.89 0.18"}}, "barrier_to_diffusion_eV": {"r²SCAN+rVV10": 0.54, "rev-vdW-DF2": 0.5, "PBE0-D3(BJ)": 0.44, "r²SCAN": 0.52}, "the_step_across_that_top_in_r²SCAN+rVV10": {"gas's_move_Å": 5.1, "film's_largest_move_Å": 0.3, "smallest_ring_found_that_the_gas_passes_through": "Ge₁₄S₁₄", "top_above_the_minima_on_its_two_sides,_at_the_relaxations'_settings_eV": [0.37, 0.44]}}, "cell 4": {"search": "The potential tried 74 windows and relaxed 100 hops among 94 sites, in 61,163 force calls. The path repeats after 20.7 Å. DFT was run at 14 of its 19 tops, and at 2 of rival paths.", "highest_top": {"energy_above_the_free_gas_eV": {"r²SCAN+rVV10": -0.15, "rev-vdW-DF2": -0.13, "PBE0-D3(BJ)": -0.13, "r²SCAN": -0.01}, "r²SCAN+rVV10": {"zero-point_energy_above_the_free_gas's_eV": 0.05, "gas's_wavenumbers_per_cm": [80, 170, 210, 290, 370, 1600, 3670, 3800], "gas's_bonds_Å": [0.968, 0.971], "nearest_contacts_Å": "H···S 2.31, H···S 2.44, H···S 3.04, H···Ge 3.43, H···S 3.66, H···Ge 3.68", "gas's_Bader_charge": -0.06, "from_its_centre_to_the_untouched_film's_nearest_atom_Å": 2.72, "film's_largest_move_Å": "S 0.42", "film's_strain_energy_eV": 0.12, "film's_bonds_changed": "none", "gas's_atoms_from_its_centre_Å": "O 0.03 -0.02 0.05; H -0.91 -0.15 -0.12; H 0.36 0.44 -0.74", "film's_atoms_within_4_Å_of_that_centre": "S -2.10 -1.12 1.77; S 2.78 1.24 0.91; S 0.60 1.30 -2.86; S 0.58 -2.27 2.97; S -1.85 2.23 2.58"}}, "barrier_to_diffusion_eV": {"r²SCAN+rVV10": 0.49, "rev-vdW-DF2": 0.34, "PBE0-D3(BJ)": 0.49, "r²SCAN": 0.47}, "the_step_across_that_top_in_r²SCAN+rVV10": {"gas's_move_Å": 3.5, "film's_largest_move_Å": 0.4, "smallest_ring_found_that_the_gas_passes_through": "Ge₉S₉", "top_above_the_minima_on_its_two_sides,_at_the_relaxations'_settings_eV": [0.24, 0.1]}}, "cell 5": {"search": "The potential tried 74 windows and relaxed 63 hops among 71 sites, in 42,699 force calls. The path repeats after 13.7 Å. DFT was run at 6 of its 10 tops, and at 0 of rival paths.", "highest_top": {"energy_above_the_free_gas_eV": {"r²SCAN+rVV10": -0.15, "rev-vdW-DF2": -0.08, "PBE0-D3(BJ)": -0.14, "r²SCAN": 0.01}, "r²SCAN+rVV10": {"it_is": "the highest of a few structures that were relaxed across the path, as no saddle converged near the proposed one", "zero-point_energy_above_the_free_gas's_eV": 0.03, "gas's_wavenumbers_per_cm": ["soft", "soft", 140, 150, 200, 1590, 3750, 3850], "gas's_bonds_Å": [0.967, 0.968], "nearest_contacts_Å": "H···S 2.76, H···S 2.98, H···S 3.09, O···S 3.13, H···S 3.18, H···S 3.27", "gas's_Bader_charge": -0.01, "from_its_centre_to_the_untouched_film's_nearest_atom_Å": 2.97, "film's_largest_move_Å": "S 0.26", "film's_strain_energy_eV": 0.05, "film's_bonds_changed": "none", "gas's_atoms_from_its_centre_Å": "O 0.03 -0.03 0.05; H 0.01 0.93 -0.07; H -0.54 -0.37 -0.65", "film's_atoms_within_4_Å_of_that_centre": "S 0.35 0.93 3.00; S -0.99 1.58 -2.56; S 2.83 -1.45 0.20; S 1.00 -1.76 -2.79; S -0.15 -3.49 -0.18"}}, "barrier_to_diffusion_eV": {"r²SCAN+rVV10": 0.51, "rev-vdW-DF2": 0.41, "PBE0-D3(BJ)": 0.48, "r²SCAN": 0.48}}}, "notes_on_the_results": {"doubts": ["The search in cell 1 stopped at its limit, so a lower path is more likely to have been missed there.", "The relaxations from the two sides of cell 2's highest top ended in about the same place, so DFT hasn't shown what it joins.", "At cell 2's highest top, no saddle was accepted, and the energy was still rising along the proposed direction, so that value could be too low or too high.", "In cell 2, r²SCAN+rVV10 confirmed no saddle at 2 of the path's tops, and slid well aside and below the proposal there, so the value may be too low.", "The search in cell 2 stopped at its limit, so a lower path is more likely to have been missed there.", "The search in cell 4 stopped at its limit, so a lower path is more likely to have been missed there.", "The relaxations from the two sides of cell 5's highest top ended in about the same place, so DFT hasn't shown what it joins."]}, "run_times": ["r²SCAN+rVV10 relaxation and vibrations of the free gas, in VASP (3 atoms): 507 s on 16 vCPUs (Intel Xeon).", "single points in r²SCAN+rVV10, then rev-vdW-DF2, then r²SCAN, then PBE0-D3(BJ), in VASP, 16 runs (3 to 105 atoms): 158 to 13,747 s each on 16 vCPUs (AMD EPYC, Intel Xeon).", "r²SCAN+rVV10 relaxation of the film alone, in VASP, 14 runs (102 atoms): 590 to 7,757 s each on 16 vCPUs (AMD EPYC, Intel Xeon).", "the search for sites and paths with the learned potential PET-MAD-S 1.6, 5 runs (105 atoms): 3,621 to 8,903 s each on 16 vCPUs (AMD EPYC).", "r²SCAN+rVV10 relaxation of the gas at a site, in VASP, 12 runs (105 atoms): 441 to 4,990 s each on 16 vCPUs (AMD EPYC, Intel Xeon).", "r²SCAN+rVV10 search for the saddle at a top, in VASP, 65 runs (105 atoms): 973 to 19,626 s each on 16 vCPUs (AMD EPYC, Intel Xeon).", "r²SCAN+rVV10 relaxations from both sides of the highest top, in VASP, 5 runs (105 atoms): 4,267 to 7,181 s each on 16 vCPUs (AMD EPYC, Intel Xeon).", "single points in r²SCAN+rVV10, in VASP, 10 runs (102 atoms): 530 to 1,591 s each on 16 vCPUs (AMD EPYC, Intel Xeon).", "r²SCAN+rVV10 vibrations of the gas in the held film, in VASP, 10 runs (105 atoms): 2,222 to 5,642 s each on 16 vCPUs (AMD EPYC, Intel Xeon).", "a search for the saddle at a top, in VASP, with no result as it passed its time limit: 28,804 s on 16 vCPUs (AMD EPYC).", "r²SCAN+rVV10 search for the saddle at a top, in VASP (105 atoms): 18,383 s on 32 vCPUs (Intel Xeon)."]}